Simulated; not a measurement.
{"film": "amorphous InGaZnO₄", "defect": "one H in an oxygen vacancy", "method": "Plane-wave PAW DFT in VASP 6.6.1, with the potentials In_d, Ga_d_GW, Zn, O and H, at 450 eV, in a periodic amorphous cell of about 72 metal atoms, made self-consistent at the one k-point (¼, ¼, ¼). Each run begins with a rough one in PBEsol, which in a charged cell gives a BRMIX warning, as it starts from neutral atoms. Every run is a single point at a structure that r²SCAN relaxed in our DFT code, in a cell that a learned potential had quenched. A defect's structure is a minimum from a search about one site. It needn't be the lowest there, nor its charge the stable one. The cell has one defect for about 100 O, and a uniform background cancels any charge. Its O are matched to the perfect film's by the least movement, which also names any vacant site, and a distance from the defect is from the nearest of that site and its H. r²SCAN and LAK are meta-GGAs, and HSE06 is a screened hybrid. A quadrupole coupling, as NMR sees it, is C_Q = eQV_zz/h, where V_zz is the largest principal value in size of the electric field gradient at the nucleus, with the atoms at rest and no spin. η is that tensor's asymmetry, from 0 to 1, and near 1 the sign of C_Q means little. Q is 2.85783 for ²H, −25.58 for ¹⁷O, 772 for ¹¹⁵In, 107 for ⁷¹Ga and 122 for ⁶⁷Zn, in mb (Pyykkö, Mol. Phys. 116, 1328, 2018), the last good to 8%. The cores are frozen, so their polarisation is left out. The atoms described are any H, any hydroxyl's O, the nearest metal to any H on metal and, where electrons are trapped, the nearby metal or pair of metals whose spheres gain most s electrons in r²SCAN. Beside an H, those must also match the metals that hold the electrons in our DFT code. If that leaves no O or no metal, the most changed one is added, which is that within 4 Å whose 1s level the defect moves most, up or down. In, Ga and Zn count as bonded to O within 2.65, 2.35 and 2.5 Å, and to H within 2.45, 2.2 and 2.25, and H to O within 1.3.", "film's_making": "The film is modelled by 8 cubic, periodic and stoichiometric cells of 168 atoms, with no surface and no hydrogen of their own. A learned potential cooled each from a melt, at 10 K/ps from 1,900 to 700 K, at no pressure. r²SCAN relaxed the cells to zero pressure, though a cube keeps a shear stress of about 1 GPa, and aged them: it put a vacancy (neutral, and +2) or a proton at each O, or a hydride beside each metal atom, relaxed, undid that and relaxed again, and kept any form that was over 0.04 eV lower with no O–O or metal–metal bond. A wider search can still find lower ones. A sputtered or ALD film isn't made so, and its structure may differ.", "known_errors": "Against PySCF's r²SCAN with all electrons in 11 small molecules, the gradients at In, Ga and Zn were on average 10 to 12% too small with the usual potentials, and 2 to 4% with semicore ones, which free the next s and p shells. With either they were about 4% too small at O, and 3% too large at H. In four cells of amorphous InGaZnO₄, semicore potentials raised In's by 10%, Ga's by 9% and Zn's by 4%. No value here is corrected for that. In five defects' cells with the usual potentials, a cutoff of 600 eV or four k-points moved an element's in r²SCAN by under 1% on average. No larger cell was tried, and no second code has repeated a film.", "lab_check": "Against seven measured couplings of Zn, Ga and O in crystalline oxides and hydroxides, r²SCAN's median miss was 20%, which misses our bar of 15%, LAK's 20% and HSE06's 18%. r²SCAN's were 20 to 26% too small at three Ga, 43% at the one Zn, and up to 17% too large at three O. With semicore potentials, which we tried afterwards, its median miss was 18%. We found none at In or H, or in a film.", "series": "Quadrupole couplings: single H atoms in oxygen vacancies in amorphous InGaZnO₄", "cell": {"name": "cell 1, site 81", "atoms_with_no_defect": "In24 Ga24 Zn24 O96", "side_Å": 12.93, "film's_density_g/cm³": 5.84}, "charge": "+1", "hydrogen_is": "H on metal", "metals_about_the_vacant_site_in_the_perfect_film": "InGa2", "atoms_within_4_Å_of_the_defect_or_described_below,_by_their_numbers_in_this_cell,_xyz_in_Å": "the vacant site: -0.28 0.22 -0.26; H 167: 0.00 0.00 0.00; Ga 43: -1.52 -0.37 1.08; In 0: 1.94 -0.16 -0.30; Ga 44: -1.00 2.11 -0.85; O 102: -1.77 1.55 0.79; O 135: 0.17 1.53 -2.14; O 155: 1.25 -2.28 0.17; O 100: -1.69 -2.09 0.28; Zn 61: -0.31 -2.48 -1.09; O 85: -0.49 -0.93 2.58; O 154: 2.27 0.48 1.80; O 116: -1.04 -1.51 -2.64; Zn 67: -0.67 0.40 -3.34; O 157: 2.68 1.87 -0.54; Zn 51: 0.92 0.29 3.17; Zn 70: 0.55 -2.57 2.07; O 99: 0.02 3.60 -0.49; O 80: -3.58 -0.33 -1.03; O 147: -2.60 2.53 -1.71; O 74: -3.32 -0.51 1.67; O 129: 2.72 -0.42 -2.46; In 8: 1.63 3.19 -1.96; O 141: 3.75 -1.25 0.48", "about_this_form": ["The film doesn't go back once this defect is undone, so its changes include a lasting rearrangement."], "nuclei": [{"nucleus": "²H of atom 167", "is": "an H on metal", "neighbours_(and_how_many_O_each_metal_has)": "Ga at 1.90 Å (4 O), In at 1.97 Å (5 O); nearest O at 2.48 and 2.61 Å", "C_Q_MHz": {"r²SCAN": 0.045, "LAK": 0.046, "HSE06": 0.047}, "η": {"r²SCAN": 0.21, "LAK": 0.23, "HSE06": 0.2}}, {"nucleus": "¹⁷O of atom 135", "is": "the most changed O within 4 Å", "neighbours_(and_how_many_O_each_metal_has)": "Ga at 1.84 Å (4 O), Zn at 1.86 Å (4 O), In at 2.21 Å (6 O)", "from_the_defect_Å": 2.34, "in_the_perfect_film": "Zn at 1.84 Å (4 O), Ga at 1.91 Å (5 O), In at 2.15 Å (6 O)", "moved_from_there_Å": 0.45, "in_the_perfect_film_in_r²SCAN": {"C_Q_MHz": 4.85, "η": 0.65}, "C_Q_MHz": {"r²SCAN": 4.69, "LAK": 4.37, "HSE06": 4.9}, "η": {"r²SCAN": 0.18, "LAK": 0.21, "HSE06": 0.18}}, {"nucleus": "⁷¹Ga of atom 43", "is": "the nearest metal to an H on metal", "neighbours": "O at 1.90, 1.90, 1.91 and 1.96 Å; H at 1.90 Å; nearest metal Ga at 3.10 Å", "from_the_defect_Å": 1.9, "in_the_perfect_film": "O at 1.89, 1.89, 1.93, 2.06 and 2.07 Å; nearest metal Zn at 2.92 Å", "moved_from_there_Å": 0.16, "in_the_perfect_film_in_r²SCAN": {"C_Q_MHz": -21.0, "η": 0.8}, "C_Q_MHz": {"r²SCAN": 11.9, "LAK": 11.9, "HSE06": 12.3}, "η": {"r²SCAN": 0.59, "LAK": 0.58, "HSE06": 0.64}}], "other_atoms_within_4_Å": {"columns": "the atom (and its neighbours), its distance from the defect in Å, C_Q in MHz in the perfect film in r²SCAN, the same here in r²SCAN, LAK and HSE06, and η here in r²SCAN", "rows": ["In 0 (5 O and 1 H, was 6 O) 1.97 -135 -87 -86 -95 0.75", "Ga 44 (4 O, was 5 O) 2.11 -8.8 20.1 20.2 20.6 0.60", "O 102 (InGa2, was In2Ga2) 2.25 3.49 5.20 4.85 5.43 0.26", "O 155 (In2Zn2) 2.61 -1.79 -1.97 -1.90 -2.06 0.82", "O 100 (Ga2Zn, was Ga2Zn2) 2.70 -3.17 4.40 4.20 4.50 0.65", "Zn 61 (5 O) 2.73 -17.1 13.6 13.9 13.6 0.72", "O 85 (InGaZn2) 2.79 -1.69 -2.07 -2.02 -2.15 0.40", "O 154 (In2GaZn) 2.94 -1.67 -1.80 -1.78 -1.88 0.59", "O 116 (In2Zn2) 3.04 1.78 1.58 1.45 1.72 0.37", "Zn 67 (4 O) 3.11 -27.5 -25.7 -25.9 -27.0 0.67", "O 157 (In3Zn) 3.31 -1.92 -2.33 -2.29 -2.41 0.60", "Zn 51 (4 O) 3.31 23.1 25.1 25.6 25.5 0.47", "Zn 70 (4 O) 3.35 26.4 21.3 21.9 21.6 0.19", "O 99 (In2Ga) 3.40 4.11 4.35 3.97 4.64 0.57", "O 80 (InGa2) 3.43 5.17 5.41 5.14 5.60 0.24", "O 147 (Ga2Zn) 3.58 5.11 4.38 4.08 4.52 0.41", "O 74 (Ga3) 3.67 5.37 5.14 4.83 5.34 0.23", "O 129 (In2GaZn) 3.69 4.51 4.80 4.53 5.02 0.44", "In 8 (6 O) 3.92 -133 -125 -122 -132 0.91", "O 141 (In3Ga) 3.99 3.44 3.54 3.32 3.71 0.32"]}, "run_times": ["r²SCAN ground state, with core levels and field gradients, in VASP, 2 runs (168 atoms): 577 to 681 s each on 16 vCPUs (AMD EPYC, Intel Xeon).", "LAK ground state, with core levels and field gradients, in VASP (168 atoms): 786 s on 16 vCPUs (AMD EPYC).", "HSE06 ground state, with core levels and field gradients, in VASP (168 atoms): 3,086 s on 16 vCPUs (Intel Xeon)."]}